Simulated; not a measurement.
{"formula": "Mn2Ta2O7", "space_group": "C2/m", "property": "relaxed structure and formation energy", "method": {"name": "r²SCAN+U (U = 1.7 eV on Mn)", "program": "dft", "known_error": "On oxides and halides with a U in our tests, it missed measured formation enthalpies by 0.03 eV per atom and volumes by 1% on average. Its competing phases and elements may have used one too. Put on one zero, their energies agreed within 0.13 meV per atom in nine of ten, but about one magnetic run in fifty ended in another state."}, "notes": ["A learned potential took the relaxation's first steps, and DFT finished it. No distortion of lower symmetry was looked for, except any that an order of spins or orbitals brings, so the crystal may be unstable against one.", "The values with spin–orbit coupling rest on a further run, with no atom moved and the spins started along c. All the others leave it out.", "The hull is built from a list of measured and predicted phases of these elements, in the same method. Most of those were relaxed by a learned potential and then loosely by DFT, which in a few left the potential's cell as it was.", "The energies of the metals with a U, and of O₂, F₂ and Cl₂, each have a shift that is fitted to measured formation enthalpies.", "A label such as O1 counts that element's sites, in the structure's order.", "The formation energy is relative to Mn's fitted energy, bcc Ta and O₂'s fitted energy.", "Its gap is called direct or indirect in the zone of the magnetic cell, which is twice as large as the crystal's primitive cell and folds its bands.", "In our tests on oxides of divalent Mn or Ni, the gap in r²SCAN with a U was mostly too narrow, by up to 1.8 eV.", "r²SCAN+U can choose the wrong magnetic order, or give one to a crystal that really has none."], "caution": "Some of these results are doubtful; see the notes after them.", "structure": {"cell": {"a": 6.615, "b": 9.021, "c": 5.372, "beta": 100.66}, "sites": [["Mn", "4g", 0, 0.3095, 0], ["Ta", "4i", 0.256, 0, 0.391], ["O", "2c", 0, 0, 0.5], ["O", "4i", 0.4368, 0, 0.7174], ["O", "8j", 0.2263, 0.1715, 0.2019]], "relaxed_in": "r²SCAN+U (U = 1.7 eV on Mn)", "before_relaxation": {"source": "a calculated one from the Alexandria database", "space_group": "C2/m", "cell": {"a": 6.647, "b": 9.227, "c": 5.432, "beta": 100.62}, "sites": [["Mn", "4g", 0, 0.3103, 0], ["Ta", "4i", 0.2558, 0, 0.388], ["O", "2c", 0, 0, 0.5], ["O", "4i", 0.4354, 0, 0.716], ["O", "8j", 0.225, 0.1691, 0.1986]]}}, "values": {"formation_energy_eV_per_atom": -2.763, "energy_above_hull_meV_per_atom": 65, "band_gap_eV": 3.22, "gap_is_direct": false, "least_direct_gap_eV": 3.31, "density_g_per_cm3": 6.15, "volume_Å3_per_atom": 14.32, "magnetic_order": "antiferromagnetic", "kind_of_order_is_decided_in_this_method": true, "net_moment_μB_per_formula_unit": 0.0, "formation_energy_with_spin_orbit_eV_per_atom": -2.761, "band_gap_with_spin_orbit_eV": 3.2, "dimensions_of_bonding": 3, "is_polar": false, "nearest_neighbours_Å": {"Ta–O": 1.84, "Mn–O": 2.09}, "neighbours": {"Mn": "6 O (2 at 2.09 and 4 at 2.28 Å)", "Ta": "5 O (4 at 1.84 to 1.93 and 1 at 2.22 Å) [TaO₅ trigonal bipyramid]", "O1": "2 Ta at 1.89 Å (180° apart)", "O2": "2 Ta at 1.93 and 2.22 Å and 2 Mn at 2.28 Å", "O3": "1 Ta at 1.84 Å and 2 Mn at 2.09 and 2.28 Å"}, "shortest_distances_of_other_pairs_Å": {"Ta–Ta": 3.22, "Mn–Ta": 3.35, "Mn–Mn": 3.44}, "lowest_mixture_of_other_formulas": [{"formula": "MnTa2O6", "space_group": "Pbcn", "share_of_atoms": 0.545, "formation_energy_eV_per_atom": -3.002, "structure_is_from": "the Materials Project"}, {"formula": "Mn4Ta2O9", "space_group": "P-3c1", "share_of_atoms": 0.455, "formation_energy_eV_per_atom": -2.62, "structure_is_from": "the Materials Project"}], "energy_above_that_mixture_meV_per_atom": 65}, "notes_on_the_results": {"notes": ["Through its 6 O, Mn shares edges with 3 Mn and 2 Ta, and corners with 4 Ta. Through its 5 O, Ta shares edges with 2 Mn and 1 Ta, and corners with 4 Mn and 1 Ta (Ta–O–Ta 180°).", "Learned potentials relaxed some other structures of this formula and put them higher, and DFT didn't calculate them, so one may still be lower. The nearest is in space group Fd-3m, and is estimated to lie about 35 meV per atom higher.", "The relaxed crystal is itself among the listed phases, one built by analogy with a form of Mn₂V₂O₇.", "Occupations of the d shells' natural orbitals, out of 1 for each spin, with U = 1.7 eV on Mn: Mn, majority 1.00 × 2, 0.99 × 3 and minority 0.08, 0.07, 0.04, 0.03, 0.02."]}, "run_times": {"relaxation_and_ground_state": ["The learned potential PET-OMat, first guess at the structure, which DFT may not use (11 atoms): 9 s on 4 vCPUs (AMD EPYC).", "r²SCAN+U single point, 9 runs (spin-polarised): from 10 s (11 atoms, 64 k-points, light settings) to 17 s (22 atoms, 32 k-points, light settings) on 4 vCPUs (AMD EPYC), summing to 2.2 min.", "r²SCAN+U single point, 7 runs (spin-polarised): from 7 s (22 atoms, 32 k-points, light settings) to 19 s (22 atoms, 144 k-points) on 16 vCPUs (AMD EPYC), summing to 79 s.", "r²SCAN+U relaxation (11 atoms, 64 k-points, spin-polarised, 6 steps): 9 s on 16 vCPUs (AMD EPYC).", "r²SCAN+U single point with band energies, 3 runs (22 atoms, spin-polarised): from 10 s (24 k-points, bands at 11 k-points) to 36 s (144 k-points, bands at 75 k-points) on 16 vCPUs (AMD EPYC), summing to 65 s.", "r²SCAN+U+SOC single point with band energies (22 atoms, 24 k-points, bands at 11 k-points): 96 s on 16 vCPUs (AMD EPYC).", "Together these used 76 vCPU-minutes."]}}